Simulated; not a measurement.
{"formula": "HgSb4S8", "space_group": "C2/c", "property": "the electronic and static permittivities, Born charges and optical vibrations at Γ", "method": {"name": "the dielectric response, starting from the crystal as relaxed in BLYP", "program": "our DFT code", "run_in": "BLYP", "as_run": ["Our DFT code calculated the response to a field and the vibrations at Γ by perturbation theory in BLYP, for the relaxed crystal."], "by_quantity": ["birefringence: BLYP, of the electrons alone, at long wavelengths; in size", "refractive index: BLYP, of the electrons alone, at long wavelengths"], "in_general": "Perturbation theory gives the electronic permittivity and, except in most magnets, the Born charges. Where it can't take the ground state's functional, another stands in. Harmonic vibrations give the ions' part. Against measurements, r²SCAN's electronic permittivity was typically 5% off (HSE06's 2%), at worst 31% high or 66% low, and the top frequency 3%. Across 120 crystals, r²SCAN's static permittivity was typically 4% off below 20, and 21% above. Our DFT code gives the electrons' response and force constants. A repeat uses VASP. Our own scripts take slopes where runs give only forces or Berry phases, impose symmetry and sum rules, find the modes, and apply Gonze and Lee's formulas."}, "notes": ["Our DFT code calculated the response to a field and the vibrations at Γ by perturbation theory in BLYP, for the relaxed crystal."], "caution": "Some of these results are doubtful; see the notes after them.", "structure": {"cell": {"a": 25.294, "b": 4.733, "c": 31.362, "beta": 103.09}, "sites": [["Hg", "4a", 0, 0, 0], ["Hg", "4e", 0, 0.5376, 0.25], ["Sb", "8f", 0.0597, 0.1553, 0.8684], ["Sb", "8f", 0.0611, 0.3455, 0.1166], ["Sb", "8f", 0.2247, 0.3853, 0.0452], ["Sb", "8f", 0.2223, 0.2065, 0.7905], ["S", "8f", 0.0351, 0.0276, 0.6686], ["S", "8f", 0.0335, 0.4741, 0.4207], ["S", "8f", 0.0817, -0.0443, 0.5563], ["S", "8f", 0.0794, 0.5336, 0.3086], ["S", "8f", 0.1915, 0.4256, 0.2309], ["S", "8f", 0.1904, 0.0497, 0.9818], ["S", "8f", 0.2263, 0.0253, 0.6476], ["S", "8f", 0.2246, 0.4724, 0.8978]], "relaxed_in": "BLYP", "starting_structure": "a measured one from the Crystallography Open Database"}, "values": {"electronic_permittivity": 5.28, "static_permittivity": null, "refractive_index": 2.297, "birefringence": 0.532, "lowest_optical_vibration_at_Γ_in_cm⁻¹": 7, "highest_vibration_at_Γ_without_the_longitudinal_shift_in_cm⁻¹": 437, "highest_vibration_at_Γ_with_the_longitudinal_shift_in_cm⁻¹": 437}, "notes_on_the_results": {"notes": ["Electronic permittivity ε∞, with the ions held: 5.32 along b, and from 4.04 to 6.47 in the plane of a and c, with a mean of 5.28. Well below the gap and above the vibrations, the mean gives a refractive index of 2.297, and the birefringence is 0.532. Light that passes straight through the layers has indices of 2.307 and 2.542, which differ by 0.235.", "Born charges in e, as means over directions, with their range over an element's sites: Hg +1.27 to +1.33, Sb +2.29 to +2.50, S −1.70 to −0.82.", "The static permittivity is too unsure to count as a result. A polar vibration, at 7 cm⁻¹, is too near zero to tell whether the crystal would distort, since for such a vibration a real frequency under 20 cm⁻¹ can't be told from an imaginary one. As calculated, the static permittivity would be 9.56 along b, and from 5.72 to 11.2 in the plane of a and c, with a mean of 8.83. The polar vibrations' mean frequency, weighted by what each adds and taken over inverse squares, is only roughly 19 cm⁻¹.", "Optical vibrations at Γ, without the longitudinal shift, run from 7 to 437 cm⁻¹, and number 153. The lowest one's kinetic energy is 55% Sb, 30% S and 15% Hg, and the highest one's 100% S. With the field that a long polar wave brings, the highest frequency in any direction is 437 cm⁻¹."], "on_the_method": {"caveats": ["The static permittivity is too unsure to count as a result. A polar vibration, at 7 cm⁻¹, is too near zero to tell whether the crystal would distort, since for such a vibration a real frequency under 20 cm⁻¹ can't be told from an imaginary one.", "Its layers, chains or molecules are all but unbound in this functional, so its volume probably depends on where the relaxation stopped."]}}, "run_times": {"this_calculation": ["Our DFT code, BLYP DFPT Γ-point phonons, permittivity and Born charges with their ground state (52 atoms, 12 k-points, 12-point k-mesh for the density and further k-points of its own for the field's response): 25 min on 16 vCPUs (Intel Xeon).", "Our DFT code, BLYP DFPT Γ-point phonons with their ground state (52 atoms, 40 k-points): 13 min on 16 vCPUs (AMD EPYC).", "Together these used 10 vCPU-hours."]}}